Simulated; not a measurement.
{"property": "adsorption energy", "adsorbate": "SiHMe3", "adsorbate_name": "trimethylsilane", "adsorbate_formula": "C3H10Si", "surface": "TiN(111), with a full layer of O in the places of the next N", "series": ["Adsorption of trimethylsilyl compounds, Me3SiX, on TiN(111), with a full layer of O in the places of the next N, changing the group X", "Adsorption of the methylsilanes on TiN(111), with a full layer of O in the places of the next N, changing the number of methyl groups", "Adsorption of SiHMe3 on TiN(111), changing how the surface is ended"], "definition": "The energy of the slab with one adsorbate, less those of the relaxed clean slab and the free adsorbate, so that a negative one means binding. It has no zero-point, thermal or spin–orbit term.", "method": "Plane-wave PAW DFT, with a dipole correction and Gaussian smearing of 0.2 eV, extrapolated to none. r²SCAN+rVV10 relaxed the slabs at a cutoff of 570 eV with a shifted 2×2 mesh, and their energies are single points with a shifted 3×3 mesh. rev-vdW-DF2 and vdW-DF2 each relaxed the lowest structure and its references again, with no search of its own (so a looser form may be lower in it) and with the slab scaled to its own lattice, at 510 eV (570 for vdW-DF2). The free adsorbate is in a box, at Γ with 0.01 eV of smearing, relaxed from a conformer that the learned potential OrbMol chose. The DFT code's cutoffs are the middle of a smooth edge, and its single points have its search for lower electronic states. The slab's runs have no spin.", "slab": "The slab was cut from the bulk crystal, with 7 atomic layers, of which 4 are Ti. The lowest 3 are held at the bulk's places. A held layer of O covers its back. Its cell has 48 Ti, 36 N and 24 O, and one adsorbate on one side, which is 1.08 per nm².", "search": "The learned potential PET-MAD with D3 and another learned potential proposed poses from 240 starts and 48 further moves. DFT took a few steps in 10 trials, and went on to relax 4. The search was for the whole molecule, and didn't look for its reactions, whose products may lie much lower. Starts were put in contact, so a barrier may lie between the gas and a structure here.", "known_errors": "This sort of face wasn't checked against measurements. On others r²SCAN+rVV10 mostly bound small adsorbates too strongly, with mean errors of 23% for atoms, radicals and CO on bare metals, 31% for other molecules there and 41% on bare conducting compounds. Against the RPA on its own structures, on Cu, Ru, Mo and TiN, r²SCAN+rVV10 bound molecules more strongly by 0.42 eV on average (44%, in 38 cases), and atoms and radicals by 0.45 eV (12%, in 17). rev-vdW-DF2 did so by 21% and 13%. In 70 random cases, two searches that were at least as thorough as this one differed by over 0.05 eV in five (by up to 1.2 eV, or about 50%), and in a sixth only one of them found a minimum with the molecule whole. So a lower structure is missed in a few per cent or more. In 25 cases, 1.3 to 2 times the area moved the energy by 0.02 eV on average (1%), and 0.19 at most. On ten metallic faces two more held layers moved CO's and O's energies by 0.06 eV on average (2%), and by 0.13 at most.", "notes": ["The full, ordered layer is an idealised ending."], "adsorption_energy_eV": {"r²SCAN+rVV10": -0.35, "rev-vdW-DF2": -0.31, "vdW-DF2": -0.35}, "agreement": "The 3 functionals agree on the sign. They span 0.04 eV, or 11% of r²SCAN+rVV10's value.", "in_r²SCAN+rVV10": {"geometry": {"about": "A bond here is a distance within 0.4 Å of the sum of two covalent radii, or 0.3 Å with H.", "binding": "No atom of it is within bonding distance of the surface, and it has no ordinary hydrogen bond.", "pair_that_comes_nearest_to_a_bond_ang": {"adsorbate H to surface Ti": 3.47}, "height_of_its_lowest_C_over_the_outermost_O_ang": 3.23, "largest_move_in_the_slab_but_for_H_ang": {"Ti": 0.01}, "shortest_distance_to_its_periodic_images_ang": 6.14}, "parts_of_the_energy_eV": {"straining_the_slab": 0.0, "straining_the_adsorbate": 0.0, "between_its_periodic_images_without_the_slab": 0.0, "joining_the_two_in_those_shapes": -0.35}, "rVV10's_term_within_the_whole_eV": -0.3, "bader_charges_e": {"net_on_the_adsorbate's_atoms": 0.01}, "dipole_of_the_free_adsorbate_debye": 0.62, "work_function_clean_and_covered_eV": [5.64, 5.86], "d_band_centre_of_the_clean_site_from_the_fermi_level_eV": {"Ti": 0.69}, "structure": {"about": "In Å, from the slab's nearest atom, with z along the outward normal.", "cell_ang": [[10.347, 0.0, 0.0], [-5.174, 8.961, 0.0], [0.0, 0.0, 30.0]], "adsorbate": ["Si 0.00 2.98 3.83", "H 0.00 2.98 5.32", "C -0.87 1.44 3.23", "H -0.36 0.53 3.57", "H -0.89 1.41 2.14", "H -1.90 1.40 3.58", "C 1.77 3.00 3.23", "H 2.32 2.13 3.58", "H 2.30 3.89 3.57", "H 1.81 3.00 2.13", "C -0.91 4.51 3.23", "H -0.42 5.42 3.59", "H -0.92 4.54 2.14", "H -1.94 4.52 3.58"], "nearest_atoms_of_the_slab": ["O 0.00 0.00 0.00", "O 2.59 4.48 0.00", "O -2.59 4.48 0.00", "O 2.59 1.49 0.00", "O -2.59 1.49 0.00", "O 0.00 5.97 0.00", "O 0.00 2.99 0.00", "Ti -1.72 0.01 -0.93", "Ti 3.46 3.00 -0.92", "Ti -1.72 5.99 -0.92", "Ti -1.72 3.00 -0.93", "Ti 0.87 1.50 -0.93", "Ti 0.87 4.49 -0.93"]}}, "as_the_other_functionals_relaxed_it": {"rev-vdW-DF2": {"lattice_longer_by_percent": 0.1, "distance_from_its_H_to_Ti_ang": 3.5}, "vdW-DF2": {"lattice_longer_by_percent": 2.5, "distance_from_its_H_to_Ti_ang": 3.56}}, "orbital_levels_from_the_vacuum_eV": {"about": "An empty level within 1.2 eV of the vacuum is left out.", "r²SCAN+rVV10": {"free_adsorbate": {"highest_filled": -7.49}}}, "runs_below": "They are those on the slab with its adsorbate, and any that ran out of memory. The references' had like inputs, and are left out with their warnings. The first steps were stopped after six on purpose, which the DFT code can call a failure.", "run_times": ["relaxations with a learned potential, and not DFT (122 atoms): 27 s on one shared H100.", "search for poses with the learned potential PET-MAD-S 1.6.0 and D3 (122 atoms): 1,046 s on 16 vCPUs (AMD EPYC).", "r²SCAN+rVV10 first steps from several poses in the DFT code, 3 runs (122 atoms): 456 to 866 s each on 8 vCPUs (AMD EPYC).", "r²SCAN+rVV10 relaxation, 3 runs (122 atoms): 194 to 326 s each on 8 vCPUs (Intel Xeon).", "run in the DFT code that needed more memory, 2 runs: 558 to 1,123 s each on 8 vCPUs (AMD EPYC, Intel Xeon).", "r²SCAN+rVV10 single point (122 atoms): 268 s on 16 vCPUs (AMD EPYC).", "r²SCAN+rVV10 single point, 3 runs (122 atoms): 459 to 716 s each on 8 vCPUs (AMD EPYC, Intel Xeon).", "rev-vdW-DF2 relaxation (122 atoms): 405 s on 8 vCPUs (AMD EPYC).", "rev-vdW-DF2 single point (122 atoms): 108 s on 8 vCPUs (AMD EPYC).", "vdW-DF2 relaxation (122 atoms): 550 s on 8 vCPUs (Intel Xeon).", "vdW-DF2 single point (122 atoms): 162 s on 8 vCPUs (AMD EPYC)."]}